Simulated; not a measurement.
{"formula": "CoSi", "space_group": "P2_13", "property": "surface energy and work function", "of": {"face": "(1 1 1)", "terminations": ["half a plane of Si, with Co at 0.24 Å beneath it as cut", "half a plane of Si, with 3 Co at 0.82 Å beneath it as cut"]}, "method": {"name": "r²SCAN on a slab", "program": "dft", "known_error": "In our r²SCAN tests, work functions were 0.2 eV too low on average and up to 0.7 (37 faces of 16 crystals), and five elements' mean surface energies within 21% of measurement; compounds' are untested."}, "notes": ["The slab has no spin, so any moment that Co would take up at the face is left out.", "The surface stress is rough: in our test on one face of a metal, it went from 0.8 to 1.9 N/m with the mesh and the thickness.", "The cut leaves half of one plane on each side, and a face that ends in a whole plane can have very different values.", "The cut breaks 37.6 Co–Si (2.29 to 2.40 Å) and 18.0 Co–Co (2.70 Å) bonds per nm², for the two new faces together.", "The slab's two sides differ, so its energy and stress are their means, and any pair of numbers is in the order of the terminations.", "The slab is bare and stoichiometric. A learned potential (PET-OMat) chose its cut and starting positions, from which r²SCAN relaxed it, with its middle held. A reconstruction may have been missed, and no other thickness was tried."], "caution": "The crystal's structure or ground state is in some doubt; see the notes after the results.", "values": {"mean_surface_energy_J_per_m2": 2.51, "work_function_eV": [4.83, 4.95], "mean_tensile_surface_stress_averaged_over_directions_N_per_m": 1.7, "outer_atoms_move_out_from_slab_middle_A": [{"Si": 0.14}, {"Si": -0.05}]}, "measured": ["Measured on CoSi (P213): work function 4.87 eV (polycrystal)."], "structure": {"cell": {"a": 4.383}, "sites": [["Co", "4a", 0.1043, 0.1043, 0.1043], ["Si", "4a", 0.4065, 0.4065, 0.4065]], "relaxed_in": "r²SCAN", "starting_structure": "a measured one from the Crystallography Open Database", "slab": {"atoms": 80, "thickness_A": 12.7, "surface_cell": {"a": 6.2, "b": 10.74, "gamma": 90.0}}}, "ground_state": {"method": "r²SCAN", "program": "dft", "energy_above_hull_meV_per_atom": 0, "magnetic_order": "none"}, "notes_on_the_results": {"notes": ["Another cut of this face gives 2.53 J/m², as the mean of its two sides.", "The remaining notes are on the crystal's structure and ground state.", "Learned potentials relaxed some other structures of this formula and put them higher, and DFT didn't calculate them, so one may still be lower."]}, "run_times": {"this_property": ["The learned potential PET-OMat, first guess at the structure, which DFT may not use (8 atoms): 10 s on 4 vCPUs (Intel Xeon).", "The learned potential PET-OMat, screening and relaxations of candidate slabs, 3 runs (at most 112 atoms): from 40 s (1 face) to 1.7 min (8 faces) on 16 vCPUs (Intel Xeon), summing to 3.3 min.", "r²SCAN relaxation in a fixed cell, 4 runs (cell with vacuum, 4 steps): from 2.2 min (24 atoms, 81 k-points) to 43 min (80 atoms, 24 k-points) on 16 vCPUs, summing to 52 min.", "r²SCAN single point, 5 runs: from 59 s (40 atoms, 81 k-points, cell with vacuum) to 17 min (80 atoms, 54 k-points, cell with vacuum) on 16 vCPUs, summing to 23 min.", "r²SCAN single point, 3 runs (8 atoms): from 44 s (2,535 k-points) to 2.1 min (2,106 k-points) on 4 vCPUs (Intel Xeon), summing to 4.1 min.", "Together these used 21 vCPU-hours.", "These runs were for 4 cuts of its faces together."]}}